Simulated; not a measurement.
{"formula": "La3Rh4Sn4", "space_group": "Immm", "property": "plasma frequency and Fermi velocity", "method": {"name": "r²SCAN", "program": "The DFT code and BoltzTraP2 26.3.1", "known_error": "In our tests on 28 metals, its plasma frequencies missed the measured ones by 13% in the median and were mostly too high, most of all in the magnets Fe and FeSn, at 1.7 and 2.6 times the measured."}, "notes": ["BoltzTraP2 interpolated the bands from 359 irreducible k-points. The sums over the Fermi surface are at 300 K, without spin–orbit coupling. The plasma frequency is Drude's, unscreened. All electrons are taken to have one mean free path λ, which isn't calculated. Correlations that make electrons heavier are left out."], "caution": "The crystal's structure or ground state is in some doubt; see the notes after the results.", "structure": {"cell": {"a": 4.228, "b": 7.743, "c": 15.042}, "sites": [["La", "2a", 0, 0, 0], ["La", "4j", 0.5, 0, 0.3852], ["Rh", "4h", 0, 0.212, 0.5], ["Rh", "4i", 0, 0, 0.2217], ["Sn", "8l", 0, 0.3013, 0.3259]], "relaxed_in": "r²SCAN", "starting_structure": "a calculated one from the Alexandria database"}, "values": {"plasma_frequency_eV": 3.42, "rms_fermi_velocity_1e5_m_per_s": 4.98, "resistivity_times_mean_free_path_1e-16_ohm_m2": 21.7, "lowest_plasma_frequency_eV": 2.96, "highest_plasma_frequency_eV": 3.97, "resistivity_times_mean_free_path_along_best_axis_1e-16_ohm_m2": 16.6, "resistivity_times_mean_free_path_along_worst_axis_1e-16_ohm_m2": 28.2}, "ground_state": {"method": "r²SCAN", "program": "dft", "energy_above_hull_meV_per_atom": 44, "magnetic_order": "none"}, "notes_on_the_results": {"notes": ["The plasma frequency is 3.97 eV along a, 3.26 along c and 2.96 along b, with a root mean square of 3.42. On their own k-mesh, these sums have 0.41 states per eV and atom at the Fermi level.", "The resistivity times λ is 16.6 × 10⁻¹⁶ Ω m² along a, 23.6 along c and 28.2 along b, with a harmonic mean of 21.7.", "The remaining notes are on the crystal's structure and ground state.", "Learned potentials relaxed some other structures of this formula and put them higher, and DFT didn't calculate them, so one may still be lower."]}, "run_times": {"this_property": ["r²SCAN single point with band energies, 5 runs (11 atoms, 192 k-points): from 9 s (bands at 60 k-points) to 35 s (bands at 320 k-points) on 16 vCPUs, summing to 1.9 min.", "BoltzTraP2, band interpolation and Boltzmann transport, 3 runs (11 atoms, 6 bands): from 3 s (60 irreducible k-points) to 4 s (359 irreducible k-points) on 4 vCPUs (AMD EPYC), summing to 10 s.", "Together these used 32 vCPU-minutes."]}}